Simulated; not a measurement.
{"formula": "C8H6Cl2O2", "space_group": "P-1", "property": "relaxed structure and formation energy", "method": {"name": "r²SCAN+rVV10", "program": "dft", "known_error": "On molecular and organic crystals with hydrogen in our tests, none with a Hubbard U, it put 14 formation energies 0.1 eV per atom below their measured enthalpies, and made volumes 5% too small, on average. Its competing phases and elements may have used any of our builds. Put on one zero, their energies agreed within 0.13 meV per atom in nine of ten, but about one magnetic run in fifty ended in another state."}, "notes": ["The hull is built from a list of measured and predicted phases of these elements, in the same method. Most of those were relaxed by a learned potential and then loosely by DFT, which in a few left the potential's cell as it was.", "The formation energy leaves out zero-point energy, which matters with so much hydrogen.", "The cohesive energy is relative to free atoms, and not to free molecules.", "An organic compound can lie far above the hull and still keep, since its bonds change only over high barriers.", "The groups are judged by their atoms' distances, and leave out bonds to metals.", "A label such as C1 counts that element's sites, in the structure's order.", "The formation energy is relative to graphite, H₂ molecules, O₂ molecules and Cl₂ molecules.", "Our list of phases has no other structure of this formula, so none was compared.", "In a crystal of molecules, the gap in r²SCAN+rVV10 was typically 35 to 45% narrower than by G₀W₀ in our tests."], "values": {"formation_energy_eV_per_atom": -0.27, "energy_above_hull_meV_per_atom": 268, "cohesive_energy_eV_per_atom": 4.94, "band_gap_eV": 3.55, "gap_is_direct": false, "least_direct_gap_eV": 3.72, "density_g_per_cm3": 1.74, "volume_Å3_per_atom": 10.88, "magnetic_order": "none", "covalent_groups_of_non_metals_per_formula_unit": {"C8H6Cl2O2": 1}, "dimensions_of_bonding": 0, "is_polar": false, "nearest_neighbours_Å": {"C–H": 1.08, "C–O": 1.21, "C–C": 1.38, "C–Cl": 1.73}, "neighbours": {"C1, C2 and C5": "1 H at 1.08 Å and 2 C at 1.38 to 1.40 Å (C–C–C 119 to 121°)", "C3": "3 C (2 at 1.40 and 1 at 1.49 Å)", "C4 and C6": "2 C at 1.38 to 1.40 Å (120 to 121° apart) and 1 Cl at 1.73 to 1.74 Å", "C7": "2 O at 1.21 and 1.33 Å (124° apart) and 1 C at 1.49 Å", "C8": "3 H at 1.09 Å and 1 O at 1.45 Å", "H1, H2, H3, H4, H5 and H6": "1 C at 1.08 to 1.09 Å", "O1": "2 C at 1.33 and 1.45 Å (115° apart)", "O2": "1 C at 1.21 Å", "Cl1 and Cl2": "1 C at 1.73 to 1.74 Å"}, "lowest_mixture_of_other_formulas": [{"formula": "(H3O)Cl", "space_group": "R3m", "share_of_atoms": 0.556, "formation_energy_eV_per_atom": -0.969, "structure_is_from": "the Materials Project"}, {"formula": "C", "share_of_atoms": 0.444}], "energy_above_that_mixture_meV_per_atom": 268}, "measured": ["Measured at 150 K: a = 3.845 Å, b = 7.016 Å, c = 15.848 Å, α = 77.24°, β = 88.10° and γ = 83.74° (Babar et al., Acta Crystallographica E, 2008; COD 2219617). The relaxed volume is 5.5% smaller. In the measured cell, the relaxed fractional coordinates put every atom but H within 0.10 Å of its measured place, and every H within 0.24 Å. A measured place of H is often rough, above all where it was found with X-rays, which hardly see H and put it too near the atom that it is bonded to.", "Measured: volume 11.51 Å³/atom (150 K, diffraction)."], "structure": {"cell": {"a": 3.716, "b": 6.968, "c": 15.672, "alpha": 76.91, "beta": 88.74, "gamma": 82.39}, "sites": [["C", "2i", 0.0067, 0.1375, 0.1529], ["C", "2i", 0.0401, 0.7312, 0.2203], ["C", "2i", 0.103, 0.1377, 0.7283], ["C", "2i", 0.12, 0.9331, 0.7632], ["C", "2i", 0.1563, 0.0065, 0.1032], ["C", "2i", 0.1711, 0.8037, 0.1376], ["C", "2i", 0.2252, 0.2336, 0.6394], ["C", "2i", 0.2661, 0.2266, 0.4903], ["H", "2i", 0.0113, 0.7039, 0.8733], ["H", "2i", 0.0513, 0.573, 0.2469], ["H", "2i", 0.1099, 0.3723, 0.4675], ["H", "2i", 0.2071, 0.1258, 0.4505], ["H", "2i", 0.2587, 0.0633, 0.0384], ["H", "2i", 0.4465, 0.7584, 0.5105], ["O", "2i", 0.1583, 0.1376, 0.5782], ["O", "2i", 0.3603, 0.3869, 0.6244], ["Cl", "2i", 0.309, 0.7566, 0.7079], ["Cl", "2i", 0.3599, 0.6379, 0.0759]], "relaxed_in": "r²SCAN+rVV10", "before_relaxation": {"source": "a measured one from the Crystallography Open Database", "space_group": "P-1", "cell": {"a": 3.845, "b": 7.016, "c": 15.848, "alpha": 77.24, "beta": 88.1, "gamma": 83.74}, "sites": [["C", "2i", 0.01, 0.1315, 0.1542], ["C", "2i", 0.0489, 0.7283, 0.2207], ["C", "2i", 0.0934, 0.1427, 0.7287], ["C", "2i", 0.1159, 0.9422, 0.7626], ["C", "2i", 0.1574, 0.0029, 0.1051], ["C", "2i", 0.1755, 0.8033, 0.1387], ["C", "2i", 0.2175, 0.2393, 0.6401], ["C", "2i", 0.2579, 0.2322, 0.4929], ["H", "2i", 0.0046, 0.7337, 0.868], ["H", "2i", 0.0581, 0.5933, 0.2419], ["H", "2i", 0.1491, 0.3646, 0.4761], ["H", "2i", 0.1911, 0.1566, 0.4536], ["H", "2i", 0.2435, 0.0507, 0.0499], ["H", "2i", 0.4924, 0.7671, 0.5086], ["O", "2i", 0.1458, 0.1461, 0.5795], ["O", "2i", 0.3561, 0.3882, 0.6268], ["Cl", "2i", 0.3035, 0.7702, 0.7071], ["Cl", "2i", 0.3585, 0.6413, 0.0769]]}}, "notes_on_the_results": {"notes": ["DFT reaches this structure both by itself and after a learned potential has taken the relaxation's first steps. No distortion of lower symmetry was looked for, except any that an order of spins or orbitals brings, so the crystal may be unstable against one.", "Its volume ends 5% smaller than in the measured structure from which it began. The calculation leaves out thermal and zero-point expansion.", "The strongest bonds, judged by their lengths, form separate C₈H₆O₂Cl₂ groups, and the shortest contact between those is H–H at 2.30 Å. Between atoms other than H it is O–Cl at 3.13 Å.", "No moments survive from a start with parallel spins.", "The band gap is indirect, from a point near k = (0.1, 0.1, 0.25) to the zone-boundary point k = (0.5, 0.5, 0). The least direct gap lies at a point near k = (0.05, 0.26, −0.35). Here k is in the reciprocal axes of the conventional cell."]}, "run_times": {"relaxation_and_ground_state": ["The learned potential PET-MAD, first guess at the structure, which DFT may not use (36 atoms): 19 s on 4 vCPUs (Intel Xeon).", "r²SCAN+rVV10 single point, 2 runs (36 atoms, spin-polarised): 10 s (24 k-points) and 11 s (30 k-points) on 16 vCPUs (AMD EPYC).", "r²SCAN+rVV10 relaxation, 3 runs (36 atoms): from 16 s (18 k-points, 10 steps) to 29 s (100 k-points, 2 steps) on 16 vCPUs, summing to 70 s.", "r²SCAN+rVV10 single point with band energies, 2 runs (36 atoms, 30 k-points): 13 s (bands at 102 k-points) and 17 s (bands at 60 k-points) on 16 vCPUs.", "Together these used 34 vCPU-minutes."]}}